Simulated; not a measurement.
{"formula": "LaMg11Pd", "space_group": "C2/m", "property": "electric field gradients and quadrupole couplings", "method": {"name": "r²SCAN", "program": "our DFT code", "known_error": "In our tests on 74 crystals, 83 quadrupole couplings of various elements lay typically 10% from the measured ones, and within 25% four times in five, though small ones can be far off."}, "notes": ["The gradients are for atoms at rest. Vzz is the tensor's principal value of largest size. A coupling is the size of eQVzz/h, for the isotope's tabulated quadrupole moment Q (Stone, IAEA, INDC(NDS)-0833, 2021). A site's number counts its element's sites in the structure's order.", "The gradient at Pd is what is left of large parts that cancel. In our repeats of gradients over 0.3 × 10²¹ V/m² that passed our other checks, our DFT code's and VASP's sizes differed by over a quarter at 3 of 36 sites of Pd and 12 of 55 of Pt."], "caution": "Some of these results are doubtful; see the notes after them.", "structure": {"cell": {"a": 5.679, "b": 14.441, "c": 7.689, "beta": 110.2}, "sites": [["La", "2a", 0, 0, 0], ["Mg", "2c", 0, 0, 0.5], ["Mg", "4e", 0.25, 0.25, 0], ["Mg", "8j", 0.0973, 0.3965, 0.224], ["Mg", "8j", 0.1883, 0.1701, 0.3609], ["Pd", "2d", 0, 0.5, 0.5]], "relaxed_in": "r²SCAN", "starting_structure": "a calculated one from the Alexandria database"}, "values": {"sites": {"La": {"Vzz_1e21_V_per_m2": 4.5, "asymmetry": 0.58, "Vzz_axis": "at 41° to its shortest bond (to Mg)", "isotope": "139La", "quadrupole_coupling_size_MHz": 22.4, "highest_NQR_line_MHz": 4.64}, "Mg1": {"Vzz_1e21_V_per_m2": -1.15, "asymmetry": 0.53, "isotope": "25Mg", "quadrupole_coupling_size_MHz": 5.52, "highest_NQR_line_MHz": 1.58}, "Mg2": {"Vzz_1e21_V_per_m2": 0.63, "asymmetry": 0.4, "isotope": "25Mg", "quadrupole_coupling_size_MHz": 3.05, "highest_NQR_line_MHz": 0.889}, "Mg3": {"Vzz_1e21_V_per_m2": -0.81, "asymmetry": 0.79, "isotope": "25Mg", "quadrupole_coupling_size_MHz": 3.89, "highest_NQR_line_MHz": 1.06}, "Mg4": {"Vzz_1e21_V_per_m2": 0.48, "asymmetry": 0.73, "isotope": "25Mg", "quadrupole_coupling_size_MHz": 2.29, "highest_NQR_line_MHz": 0.632}, "Pd": {"Vzz_1e21_V_per_m2": -3.02, "asymmetry": 0.71, "isotope": "105Pd", "quadrupole_coupling_size_MHz": 48.2, "highest_NQR_line_MHz": 13.4}}}, "ground_state": {"method": "r²SCAN", "program": "our DFT code", "energy_above_hull_meV_per_atom": 14, "magnetic_order": "none"}, "notes_on_the_results": {"notes": ["At Mg1, Mg2, Mg3, Mg4 and Pd, a coarser mesh of k-points may change the gradient by up to a quarter, or by 0.04 × 10²¹ V/m² where it is small."]}, "run_times": {"this_property": ["Our DFT code, r²SCAN single point with electric field gradients, 2 runs (13 atoms): 16 s (375 k-points) and 23 s (768 k-points) on 16 vCPUs (AMD EPYC)."]}}